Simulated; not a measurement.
{"subject": "BP with Si on 3.12% of the P sites (1.3×10²¹ cm⁻³)", "series": ["Dopants on 3.12% of the P sites of BP (1.3×10²¹ cm⁻³)", "Si on P in BP"], "host": {"name": "BP", "space_group": "F-43m", "conventional_vectors_ang": {"a": [4.536, 0.0, 0.0], "b": [0.0, 4.536, 0.0], "c": [0.0, 0.0, 4.536]}, "about": "Its lattice was relaxed beforehand in our DFT code, with r²SCAN.", "conduction_edge_at": "0.82 of the way from Γ to X", "valence_edge_at": "Γ"}, "cell": {"about": "One neutral dopant in a periodic cell with the undoped lattice, so the dopants form an ordered array, all of them substitutional, with no pairs, clusters or compensating defects. It doesn't show whether so much can be dissolved, or how much of it would be active in a real sample. In particular, one neutral dopant can't form a negative DX centre by taking another's electron.", "formula": "B32P31Si", "nearest_dopants_apart_ang": 9.1, "vectors_ang": [[9.072, 0.0, 0.0], [0.0, 9.072, 0.0], [0.0, 0.0, 9.072]]}, "structure": {"method": "r²SCAN in VASP 6.6.1 (our patched build), on a k-mesh of 3×3×3, through Γ, with our own optimiser. PBEsol first relaxed 6 starts with no symmetry in a cell of 64 atoms: the dopant on its site, with its neighbours moved out or in, with a bond broken in either of two ways, and shaken. r²SCAN then relaxed the lowest few there, each with the symmetry that it nearly had, and the best once more with no symmetry and a bond stretched. A form with less symmetry is taken only if it's lower by about 0.03 eV. In r²SCAN, a dopant whose valence differs from the replaced atom's began with a moment, and unless one is given lost it, or was lower without it. A hybrid's own relaxation, which wasn't run, might trap a carrier that this leaves free.", "site": "P site, beside 4 B", "point_group": "-43m", "keeps_the_site's_symmetry": true, "dopant's_move_ang": 0.0, "bonds_ang": ["B 2.010", "B 2.010", "B 2.010", "B 2.010"], "the_replaced_atom's_bonds_ang": ["B 1.964", "B 1.964", "B 1.964", "B 1.964"], "atoms_near_the_dopant_ang": ["Si 0.000 0.000 0.000", "B 1.161 -1.161 1.161", "B 1.161 1.161 -1.161", "B -1.161 -1.161 -1.161", "B -1.161 1.161 1.161", "P -0.010 2.268 2.268", "P 0.010 2.268 -2.268", "P 0.010 -2.268 2.268", "P -0.010 -2.268 -2.268", "P 2.268 -0.010 2.268", "P 2.268 0.010 -2.268", "P 2.268 2.268 -0.010", "P 2.268 -2.268 0.010", "P -2.268 0.010 2.268", "P -2.268 -0.010 -2.268", "P -2.268 2.268 0.010", "P -2.268 -2.268 -0.010", "B 1.132 -1.132 -3.398", "B 1.132 1.132 3.398", "B 1.132 3.398 1.132", "B 1.132 -3.398 -1.132", "B 3.398 -1.132 -1.132", "B 3.398 1.132 1.132", "B -3.398 -1.132 1.132", "B -3.398 1.132 -1.132", "B -1.132 -1.132 3.398", "B -1.132 1.132 -3.398", "B -1.132 3.398 -1.132", "B -1.132 -3.398 1.132"]}, "lattice_strain": {"method": "r²SCAN in VASP 6.6.1 (our patched build): the doped cell's stress, less the undoped cell's and corrected for the plane waves' cutoff and the forces left on its atoms, over the host's stiffness. This is the strain that would free the cell, to first order, averaged over the dopant's orientations. It includes the free carriers' own effect. The bands below are at the undoped lattice, and the gap's further change is the undoped host's under this strain, in r²SCAN.", "known_error": "Against measured lattices, for 17 dopants in Si, Ge, diamond, GaAs, GaSb and two oxides, the median error in the strain over the dopants' density was 0.25 Å³, or 9%, with every sign right, which passed our check. In those oxides, Nb's in SrTiO₃ was 1% too large, and Sn's in In₂O₃ 37% too small. It has no layered host.", "mean_linear_strain_percent": 0.07, "linear_strain_over_the_dopants'_density_ang3": 0.52, "gap's_further_change_eV": 0.003}, "bands": {"method": "Each method is a self-consistent run in VASP 6.6.1 (our patched build) on the structure above, with a Gaussian smearing of 0.08 eV and no spin–orbit coupling. Our own script unfolds its orbitals by projecting them on the host's Bloch states. A doped cell's band edge is where most of the weight of the host's edge state has gone, so the dopant's own states may lie in the gap beyond it. Where the dopant splits degenerate states, an edge or valley is the mean of those that fold onto one k-point of the cell. Changes are from the same cell with no dopant, and an edge's own shift is against the mean potential at the cores of the host's atoms beyond the dopant's neighbours. A share on an atom is that of the weight within all the atoms' spheres. Carriers count as free where over half of their orbital (or 35%, if that gives a whole number of them) lies on the host's few states nearest the edge, or nearly all on its nearest dozen, and the edge itself holds some. Two filled orbitals that share one such state evenly count as one. The plane waves reach 330 eV, with the PAW files B_GW, P_GW and Si_GW. The undoped host's Fermi surface for that many carriers comes from fine k-meshes of its primitive cell, in the same method, at 0 K, and gives the rigid bands' values. The unfolded band's shift and slope at 4 pairs of k-points then give the values with the dopant, and those with the same carriers in a uniform background in its place. Those points lie away from the array's Bragg planes, on HSE06's surface for the nearest of 0.5, 1, 2 or 3 carriers in the cell. An ordered array also slows an orbital just by mixing in the host's states that it folds nearby, as a random alloy wouldn't. So the slope is divided by that which the same mixture of up to 14 of the nearest would have in the rigid bands. The Fermi level and the edges keep the array's repulsion between those states, except among nearly level ones, whose mean is taken. The optical mass is ne²/ε₀ωp², with ωp unscreened, so a measured plasma edge lies lower by about √ε∞. It has no enhancement by phonons. None of these functionals has the carriers' dynamical screening, which narrows a real doped crystal's gap, and only the hybrid has part of their exchange. The array folds host states near the valence edge onto each other, and the dopant's self-consistent potential mixes them. The scattering potential is the root-mean-square matrix element between those that first become nearly level, about 0.43 eV from the edge and 0.69 Å⁻¹ apart, times the cell's volume. Where a second band is nearly level at the same wavevector, the mean includes the element with it too, which may be zero by symmetry. In the Born approximation the rate of scattering between them goes as its square. It isn't a mobility, and says nothing of scattering between other states. It's left out where the dopant mixes them strongly with further levels.", "known_error": "The masses missed our check against measured plasma energies: for 10 pairs of host and dopant, HSE06's median error was 32%, and the meta-GGAs' 19 to 34%. In HSE06, Mo in In₂O₃ got no mass, and counts as a miss. P in Ge was within 1%, Sn in In₂O₃ about 10% too light, C in GaAs 45% too heavy, and Nb in SrTiO₃ 65% too light. Two labs' masses for Al in ZnO themselves differ by a factor of 1.8. The rise of the absorption edge, or of the Fermi level over the valence edge, missed our check: for 10 donors in oxides and GaN, HSE06's was always above the measured one, by a median of 0.24 eV, or 82%, and the meta-GGAs' by 0.23 to 0.29 eV. It had the right order in 39 of the 41 pairs of one lab's samples that differ by over 0.05 eV. The gap's narrowing by carriers missed our check: for Si in β-Ga₂O₃ and Zn in GaAs, HSE06 gave only about 12% of that inferred from measurements, and the meta-GGAs about 5%. In our tests on F in ZnO and Al in Si, a cutoff of 620 eV with finer grids moved the meta-GGAs' change of gap, Fermi level and mass by at most 1%. For Al in 54 atoms of Si, a finer k-mesh moved HSE06's by 3%, 1% and under 1%. The array's shape matters. For 147 dopants in two shapes of cell, scaled to one concentration, r²SCAN's change of gap differed by a median of 0.012 eV (28% of it), and for one in ten by over 0.04 eV, or more than its own size. Between two shapes of cell, for 120 donors and acceptors in r²SCAN, the dopant's effect on the Fermi level differed by a median of 0.006 eV (2% of its depth), and for one in ten by over 0.04 eV (9%). Its effect on the mass differed by under 4% of the mass for nine in ten.", "HSE06, a screened hybrid": {"k_mesh": "2×2×2, shifted off Γ", "spin": "It was run without spin.", "outcome": "Each dopant gives 1 free hole to the host's valence band, or 1.3×10²¹ cm⁻³.", "undoped_gap_eV": 1.961, "gap_change_eV": -0.132, "conduction_edge": {"shift_eV": 0.07, "weight_kept_percent": 99, "on_the_dopant_percent": 1.0}, "valence_edge": {"shift_eV": 0.202, "weight_kept_percent": 95, "on_the_dopant_percent": 3.5}, "free_holes": {"with_the_dopant": {"fermi_level_below_the_valence_edge_eV": 0.341, "fermi_level_below_the_conduction_edge_eV": 2.17, "optical_mass_in_electron_masses": 0.419, "unscreened_plasma_energy_eV": 2.1}, "undoped_in_a_uniform_background": {"gap_change_eV": -0.018, "fermi_level_below_the_valence_edge_eV": 0.365, "optical_mass_in_electron_masses": 0.407, "unscreened_plasma_energy_eV": 2.13}, "undoped_with_rigid_bands": {"fermi_level_below_the_valence_edge_eV": 0.357, "optical_mass_in_electron_masses": 0.41, "unscreened_plasma_energy_eV": 2.12, "states_at_the_fermi_level_per_eV_cm3": 5.8e+21}}, "band_at_the_fermi_surface": {"slope_over_the_undoped_band's": 0.98, "at_each_pair_of_k_points": [0.98, 0.98, 0.97, 0.98], "with_only_the_seven_nearest_put_down_to_the_array": 0.96, "with_the_array's_own_slowing": 0.94, "weight_kept_percent": 90, "on_the_dopant_percent": 4.5, "mostly_in_its_shell": "p", "on_the_replaced_atom_when_undoped_percent": 1.8}, "scattering_potential_for_holes_eV_ang3": 64.0}, "r²SCAN, a meta-GGA": {"k_mesh": "6×6×6, shifted off Γ", "spin": "It was run without spin.", "outcome": "Each dopant gives 1 free hole to the host's valence band, or 1.3×10²¹ cm⁻³.", "undoped_gap_eV": 1.411, "gap_change_eV": -0.09, "conduction_edge": {"shift_eV": 0.073, "weight_kept_percent": 99, "on_the_dopant_percent": 0.9}, "valence_edge": {"shift_eV": 0.162, "weight_kept_percent": 95, "on_the_dopant_percent": 3.4}, "free_holes": {"with_the_dopant": {"fermi_level_below_the_valence_edge_eV": 0.334, "fermi_level_below_the_conduction_edge_eV": 1.655, "optical_mass_in_electron_masses": 0.425, "unscreened_plasma_energy_eV": 2.08}, "undoped_in_a_uniform_background": {"gap_change_eV": 0.02, "fermi_level_below_the_valence_edge_eV": 0.357, "optical_mass_in_electron_masses": 0.412, "unscreened_plasma_energy_eV": 2.12}, "undoped_with_rigid_bands": {"fermi_level_below_the_valence_edge_eV": 0.357, "optical_mass_in_electron_masses": 0.411, "unscreened_plasma_energy_eV": 2.12, "states_at_the_fermi_level_per_eV_cm3": 5.9e+21}, "rigid_bands'_change_with_spin_orbit_coupling": {"fermi_level's_depth_eV": 0.014, "optical_mass_percent": 1}}, "band_at_the_fermi_surface": {"slope_over_the_undoped_band's": 0.97, "at_each_pair_of_k_points": [0.97, 0.97, 0.96, 0.97], "with_only_the_seven_nearest_put_down_to_the_array": 0.95, "with_the_array's_own_slowing": 0.93, "weight_kept_percent": 90, "on_the_dopant_percent": 4.4, "mostly_in_its_shell": "p", "on_the_replaced_atom_when_undoped_percent": 1.8}, "scattering_potential_for_holes_eV_ang3": 60.0}, "TASK, a meta-GGA made for band gaps": {"k_mesh": "6×6×6, shifted off Γ", "spin": "It was run without spin.", "outcome": "Each dopant gives 1 free hole to the host's valence band, or 1.3×10²¹ cm⁻³.", "undoped_gap_eV": 1.479, "gap_change_eV": -0.091, "conduction_edge": {"shift_eV": 0.074, "weight_kept_percent": 99, "on_the_dopant_percent": 0.8}, "valence_edge": {"shift_eV": 0.166, "weight_kept_percent": 96, "on_the_dopant_percent": 3.2}, "free_holes": {"with_the_dopant": {"fermi_level_below_the_valence_edge_eV": 0.381, "fermi_level_below_the_conduction_edge_eV": 1.768, "optical_mass_in_electron_masses": 0.38, "unscreened_plasma_energy_eV": 2.2}, "undoped_in_a_uniform_background": {"gap_change_eV": 0.02, "fermi_level_below_the_valence_edge_eV": 0.404, "optical_mass_in_electron_masses": 0.37, "unscreened_plasma_energy_eV": 2.23}, "undoped_with_rigid_bands": {"fermi_level_below_the_valence_edge_eV": 0.405, "optical_mass_in_electron_masses": 0.37, "unscreened_plasma_energy_eV": 2.24, "states_at_the_fermi_level_per_eV_cm3": 5.2e+21}}, "band_at_the_fermi_surface": {"slope_over_the_undoped_band's": 0.97, "at_each_pair_of_k_points": [0.97, 0.97, 0.97, 0.97], "with_only_the_seven_nearest_put_down_to_the_array": 0.95, "with_the_array's_own_slowing": 0.94, "weight_kept_percent": 91, "on_the_dopant_percent": 4.1, "mostly_in_its_shell": "p", "on_the_replaced_atom_when_undoped_percent": 1.8}, "scattering_potential_for_holes_eV_ang3": 61.0}, "LAK, a meta-GGA made for gaps and bonding": {"k_mesh": "6×6×6, shifted off Γ", "spin": "It was run without spin.", "outcome": "Each dopant gives 1 free hole to the host's valence band, or 1.3×10²¹ cm⁻³.", "undoped_gap_eV": 1.767, "gap_change_eV": -0.098, "conduction_edge": {"shift_eV": 0.074, "weight_kept_percent": 99, "on_the_dopant_percent": 0.8}, "valence_edge": {"shift_eV": 0.172, "weight_kept_percent": 95, "on_the_dopant_percent": 3.7}, "free_holes": {"with_the_dopant": {"fermi_level_below_the_valence_edge_eV": 0.334, "fermi_level_below_the_conduction_edge_eV": 2.003, "optical_mass_in_electron_masses": 0.43, "unscreened_plasma_energy_eV": 2.07}, "undoped_in_a_uniform_background": {"gap_change_eV": 0.021, "fermi_level_below_the_valence_edge_eV": 0.359, "optical_mass_in_electron_masses": 0.415, "unscreened_plasma_energy_eV": 2.11}, "undoped_with_rigid_bands": {"fermi_level_below_the_valence_edge_eV": 0.36, "optical_mass_in_electron_masses": 0.414, "unscreened_plasma_energy_eV": 2.11, "states_at_the_fermi_level_per_eV_cm3": 5.9e+21}}, "band_at_the_fermi_surface": {"slope_over_the_undoped_band's": 0.96, "at_each_pair_of_k_points": [0.97, 0.97, 0.96, 0.97], "with_only_the_seven_nearest_put_down_to_the_array": 0.94, "with_the_array's_own_slowing": 0.92, "weight_kept_percent": 89, "on_the_dopant_percent": 4.8, "mostly_in_its_shell": "p", "on_the_replaced_atom_when_undoped_percent": 1.8}, "scattering_potential_for_holes_eV_ang3": 63.0}, "agreement": "The methods agree on the number of free carriers. At the undoped lattice the gap narrows in HSE06, r²SCAN, TASK and LAK. Against the rigid bands', the optical mass changes by no more than 8% in HSE06, r²SCAN, TASK and LAK."}, "run_times": ["PBEsol relaxation of a doped cell in VASP, 6 runs (64 atoms): 166 to 271 s each on 8 vCPUs (AMD EPYC).", "r²SCAN relaxation of a doped cell in VASP (64 atoms): 232 s on 16 vCPUs (Intel Xeon).", "r²SCAN relaxation of a doped cell in VASP (64 atoms): 562 s on 32 vCPUs (AMD EPYC).", "r²SCAN bands of the doped cell in VASP (64 atoms): 264 s on 16 vCPUs (Intel Xeon).", "r²SCAN stress of the doped cell in VASP (64 atoms): 395 s on 8 vCPUs (AMD EPYC).", "r²SCAN stress of the undoped cell in VASP (64 atoms): 683 s on 8 vCPUs (AMD EPYC).", "r²SCAN bands of the undoped cell in VASP (64 atoms): 321 s on 16 vCPUs (AMD EPYC).", "r²SCAN bands of the undoped cell with carriers in a uniform background in VASP (64 atoms): 417 s on 16 vCPUs (Intel Xeon).", "TASK bands of the doped cell in VASP (64 atoms): 325 s on 16 vCPUs (AMD EPYC).", "TASK bands of the undoped cell in VASP (64 atoms): 522 s on 16 vCPUs (AMD EPYC).", "TASK bands of the undoped cell with carriers in a uniform background in VASP (64 atoms): 349 s on 16 vCPUs (AMD EPYC).", "LAK bands of the doped cell in VASP (64 atoms): 226 s on 16 vCPUs (AMD EPYC).", "LAK bands of the undoped cell in VASP (64 atoms): 390 s on 16 vCPUs (AMD EPYC).", "LAK bands of the undoped cell with carriers in a uniform background in VASP (64 atoms): 523 s on 16 vCPUs (AMD EPYC).", "HSE06 bands of the doped cell in VASP (64 atoms): 492 s on 32 vCPUs (Intel Xeon).", "HSE06 bands of the undoped cell in VASP (64 atoms): 664 s on 32 vCPUs (AMD EPYC).", "HSE06 bands of the undoped cell with carriers in a uniform background in VASP (64 atoms): 676 s on 32 vCPUs (AMD EPYC)."]}